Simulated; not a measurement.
{"formula": "CePd2Sn2", "space_group": "P2_1/m", "property": "magnetic ground state among collinear orders", "method": {"name": "r²SCAN", "program": "dft", "known_error": "On compounds of Ce, Yb and the actinides in our tests, it told rightly whether a magnet has a net moment or is an antiferromagnet in 29 of 41, and gave moments to 30 of 43 that have no magnetic order."}, "notes": ["The moments are spins alone, and a site's is that within a sphere whose radius is about 0.4 of its atom's shortest bond.", "The values with spin–orbit coupling rest on a further run, with no atom moved and the spins started along c. All the others leave it out. A small change in Ce's spin doesn't show that the coupling matters little.", "r²SCAN leaves the 4f electron of trivalent Ce at the Fermi level, which can make an insulator a metal. A partly filled 4f shell has several states in r²SCAN, and a calculation can end in one that is up to 0.1 eV per atom above the lowest.", "r²SCAN can give a metal moments that are too large, or that the real one lacks, and can choose the wrong order.", "The moment on Ce is the spin alone, without the orbital moment, which opposes the spin and is usually larger."], "caution": "Some of these results are doubtful; see the notes after them.", "structure": {"cell": {"a": 4.64, "b": 4.617, "c": 10.503, "beta": 91.29}, "sites": [["Ce", "2e", 0.239, 0.25, 0.2446], ["Pd", "2e", 0.2558, 0.25, 0.6289], ["Pd", "2e", 0.7889, 0.25, 0.001], ["Sn", "2e", 0.2798, 0.25, 0.8767], ["Sn", "2e", 0.7499, 0.25, 0.5004]], "relaxed_in": "r²SCAN", "starting_structure": "a calculated one from the Materials Project"}, "values": {"magnetic_order": "antiferromagnetic", "kind_of_order_is_decided_in_this_method": false, "net_moment_μB_per_formula_unit": 0.0, "site_moments_μB": {"Ce": [1.04, -1.04]}, "with_spin_orbit": {"sizes_of_spin_moments_μB": {"Ce": 1.02}}, "without_it_on_the_same_k_points": {"sizes_of_spin_moments_μB": {"Ce": 1.04}}, "list_of_orders": [{"order": "the ground state's order (spins opposed in half of the Ce–Ce pairs at 4.58 Å, half at 6.16 Å and half at 6.37 Å)", "energy_meV_per_magnetic_atom": -219}, {"order": "spins opposed in all of the Ce–Ce pairs at 4.58 Å, half at 6.16 Å and half at 6.37 Å", "energy_meV_per_magnetic_atom": -215}, {"order": "spins opposed in none of the Ce–Ce pairs at 4.58 Å, none at 6.16 Å and all at 6.37 Å", "energy_meV_per_magnetic_atom": -153}, {"order": "spins opposed in none of the Ce–Ce pairs at 4.58 Å, all at 6.16 Å and none at 6.37 Å", "energy_meV_per_magnetic_atom": -153}, {"order": "parallel spins", "energy_meV_per_magnetic_atom": 0}]}, "ground_state": {"method": "r²SCAN", "program": "dft", "energy_above_hull_meV_per_atom": 0}, "notes_on_the_results": {"notes": ["By their coarse meshes of k-points, the list's energies can be several meV off.", "The crystal's relaxation began in space group P4/nmm with 10 atoms in the primitive cell, and didn't keep that symmetry.", "The magnetic order is undecided, since the lowest states are too close to rank with confidence. One of them has a net moment of 1.1 μB per formula unit, and the values are for another. Spins are parallel out to 4.62 Å, and opposed in all of the Ce–Ce pairs at 4.64 Å and in none at 6.01 Å. The spins form (100) layers 2.2 to 2.4 Å apart, two up and two down.", "This is the lowest state found from seven collinear starts. The list's distances and energies, per Ce, are from rougher runs with fewer k-points, on the structure to which parallel spins first relaxed. With the two compared states relaxed and with the full k-points, this state lies 1.5 meV per Ce below parallel spins. The list leaves out further states, from −74 up.", "Parallel spins gain 5.8 meV per Ce by a distortion that changes the crystal's symmetry, to which an opposed order led, and the comparison allows for that. Much of that gain may come from another filling of the f orbitals, and not from the atoms' moves.", "The list's differences are far larger than the final runs', so its states probably have other fillings of the orbitals, and those differences aren't couplings of the spins."]}}